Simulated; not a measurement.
{"formula": "C14H14CoN2O4", "space_group": "P-1", "property": "magnetic ground state among collinear orders", "method": {"name": "r²SCAN+rVV10", "program": "dft", "known_error": "On insulators without a U in our tests, it told rightly whether a magnet has a net moment or is an antiferromagnet in 124 of 135, missed measured ordered moments by 0.4 μB on average, and gave an order to 9 of 22 that really have none. Its competing phases and elements may have used one too. Put on one zero, their energies agreed within 0.13 meV per atom in nine of ten, but about one magnetic run in fifty ended in another state."}, "notes": ["The moments are spins alone, and a site's is that within a sphere whose radius is about 0.4 of its atom's shortest bond.", "A label such as N1 counts that element's sites, in the structure's order.", "Without a U, the gap in r²SCAN+rVV10 of a compound with moments on an open d shell can be several times too narrow."], "caution": "Some of these results are doubtful; see the notes after them.", "values": {"magnetic_order": "antiferromagnetic", "kind_of_order_is_decided_in_this_method": true, "net_moment_μB_per_formula_unit": 0.0, "site_moments_μB": {"N1": [0.03, -0.03], "N2": [0.03, -0.03], "Co": [2.55, -2.55], "O1": [0.04, -0.04], "O2": [0.04, -0.04], "O3": [0.04, -0.04], "O4": [0.04, -0.04]}, "list_of_orders": [{"order": "the ground state's order (spins opposed in none of the Co–Co pairs at 3.93 Å, all at 6.59 Å, all at 7.94 Å and none at 8.04 Å)", "energy_meV_per_magnetic_atom": -1.7}, {"order": "spins opposed in all of the Co–Co pairs at 3.93 Å, none at 6.59 Å, none at 7.94 Å and all at 8.04 Å", "energy_meV_per_magnetic_atom": -1.3}, {"order": "spins opposed in none of the Co–Co pairs at 3.93 Å, all at 6.59 Å, none at 7.94 Å and all at 8.04 Å", "energy_meV_per_magnetic_atom": -1.1}, {"order": "spins opposed in none of the Co–Co pairs at 3.93 Å, none at 6.59 Å, none at 7.94 Å and all at 8.04 Å", "energy_meV_per_magnetic_atom": -1.1}, {"order": "parallel spins", "energy_meV_per_magnetic_atom": 0}]}, "structure": {"cell": {"a": 7.8, "b": 8.944, "c": 10.484, "alpha": 109.18, "beta": 99.83, "gamma": 99.99}, "sites": [["N", "2i", 0.158, 0.176, 0.3344], ["N", "2i", 0.1712, 0.7969, 0.9698], ["H", "2i", -0.0183, 0.6262, 0.9964], ["H", "2i", 0.0382, 0.5951, 0.2235], ["H", "2i", 0.0323, 0.9752, 0.6209], ["H", "2i", 0.0439, 0.7678, 0.4014], ["H", "2i", 0.3131, 0.3641, 0.8852], ["H", "2i", 0.3418, 0.3474, 0.3042], ["H", "2i", 0.3489, 0.5725, 0.5186], ["H", "2i", 0.3647, 0.7453, 0.7034], ["H", "2i", 0.3655, 0.9449, 0.9227], ["H", "2i", 0.3454, 0.1199, 0.6165], ["H", "2i", 0.4199, 0.4162, 0.0649], ["H", "2i", 0.4777, 0.2657, 0.9339], ["H", "2i", 0.4888, 0.8356, 0.4731], ["H", "2i", 0.4927, 0.6897, 0.3137], ["Co", "2i", 0.1672, 0.984, 0.155], ["C", "2i", 0.0458, 0.266, 0.5387], ["C", "2i", 0.0513, 0.148, 0.4159], ["C", "2i", 0.0534, 0.5227, 0.8031], ["C", "2i", 0.0635, 0.6466, 0.927], ["C", "2i", 0.1559, 0.4239, 0.5826], ["C", "2i", 0.1607, 0.5523, 0.7153], ["C", "2i", 0.2261, 0.1855, 0.9717], ["C", "2i", 0.2604, 0.3279, 0.3741], ["C", "2i", 0.2629, 0.4531, 0.4948], ["C", "2i", 0.2749, 0.7084, 0.7615], ["C", "2i", 0.2762, 0.8247, 0.8873], ["C", "2i", 0.3669, 0.3178, 0.9633], ["C", "2i", 0.388, 0.887, 0.293], ["C", "2i", 0.4844, 0.1793, 0.6287], ["O", "2i", 0.0948, 0.1108, 0.8674], ["O", "2i", 0.2215, 0.8452, 0.2845], ["O", "2i", 0.2499, 0.1572, 0.0824], ["O", "2i", 0.4446, 0.9816, 0.2343]], "relaxed_in": "r²SCAN+rVV10", "starting_structure": "a measured one from the Crystallography Open Database"}, "ground_state": {"method": "r²SCAN+rVV10", "program": "dft", "energy_above_hull_meV_per_atom": 165}, "notes_on_the_results": {"notes": ["By their coarse meshes of k-points, the list's energies can be several meV off.", "Its volume ends 5% smaller than in the measured structure from which it began. The calculation leaves out thermal and zero-point expansion.", "Spins are parallel out to 3.93 Å, and opposed in all of the Co–Co pairs at 6.59 Å and in all at 7.80 Å. The spins form (1 −1 0) layers 2.3 to 4.0 Å apart, two up and two down.", "This is the lowest state found from 17 collinear starts. The list's distances and energies, per Co, are from rougher runs with fewer k-points, on the structure relaxed from parallel spins. With the two compared states relaxed and with the full k-points, this state lies 1.1 meV per Co below parallel spins. The list leaves out further states, from −1.1 up."]}}